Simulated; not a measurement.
{"formula": "C15H10Cl2O2", "space_group": "P-1", "property": "band gap", "method": {"name": "HSE06, without phonons or spin–orbit coupling, but for the values that name the coupling", "program": "dft", "known_error": ""}, "notes": ["Coordinates of k are in the reciprocal axes of the conventional cell."], "values": {"band_gap_eV": 2.48, "gap_type": "indirect", "valence_top_at": "Γ", "conduction_bottom_at": "zone-boundary point k = (−0.5, 0.5, 0.5)", "least_direct_gap_eV": 2.51, "least_direct_gap_at": "zone-boundary point k = (−0.5, 0.5, 0.5)", "band_gap_with_spin_orbit_eV": 2.48}, "structure": {"cell": {"a": 6.958, "b": 7.771, "c": 12.654, "alpha": 93.29, "beta": 103.4, "gamma": 109.25}, "sites": [["C", "2i", 0.1797, 0.2419, 0.2352], ["C", "2i", 0.1921, 0.0851, 0.2793], ["C", "2i", 0.2083, 0.2661, 0.1317], ["C", "2i", 0.2371, 0.953, 0.2197], ["C", "2i", 0.2481, 0.1326, 0.0703], ["C", "2i", 0.2624, 0.9762, 0.1157], ["C", "2i", 0.2656, 0.7551, 0.6932], ["C", "2i", 0.2699, 0.6306, 0.7684], ["C", "2i", 0.2759, 0.1478, 0.9578], ["C", "2i", 0.2794, 0.3144, 0.9105], ["C", "2i", 0.2782, 0.7132, 0.5876], ["C", "2i", 0.2876, 0.4599, 0.7364], ["C", "2i", 0.2911, 0.3202, 0.8052], ["C", "2i", 0.2967, 0.5464, 0.5547], ["C", "2i", 0.3011, 0.4231, 0.6286], ["H", "2i", 0.1451, 0.3432, 0.2824], ["H", "2i", 0.1965, 0.3894, 0.0996], ["H", "2i", 0.2534, 0.8854, 0.7195], ["H", "2i", 0.2614, 0.7963, 0.8849], ["H", "2i", 0.269, 0.429, 0.9579], ["H", "2i", 0.2739, 0.8113, 0.5304], ["H", "2i", 0.2975, 0.8738, 0.07], ["H", "2i", 0.3024, 0.1976, 0.765], ["H", "2i", 0.307, 0.5136, 0.4723], ["H", "2i", 0.3155, 0.2927, 0.6046], ["O", "2i", 0.2565, 0.6681, 0.8707], ["O", "2i", 0.2938, 0.0166, 0.9052], ["Cl", "2i", 0.1515, 0.0567, 0.4072], ["Cl", "2i", 0.2655, 0.762, 0.2751]], "relaxed_in": "r²SCAN+rVV10", "starting_structure": "a measured one from the Crystallography Open Database"}, "ground_state": {"method": "r²SCAN+rVV10", "program": "dft", "energy_above_hull_meV_per_atom": 241, "band_gap_eV": 1.84, "magnetic_order": "none"}, "notes_on_the_results": {"notes": ["Spin–orbit coupling doesn't change the gap in r²SCAN on this structure, and so is taken not to change HSE06's.", "The remaining notes are on the crystal's structure and ground state.", "Its volume ends 7% smaller than in the measured structure from which it began. The calculation leaves out thermal and zero-point expansion."]}, "run_times": {"this_property": ["HSE06 single point with band energies (58 atoms, 18 k-points, bands at 7 k-points): 62 s on 32 vCPUs (Intel Xeon).", "r²SCAN single point, 2 runs (58 atoms): 7 s (18 k-points) and 25 s (80 k-points) on 16 vCPUs (AMD EPYC).", "r²SCAN single point with band energies, 3 runs (58 atoms, 18 k-points): from 17 s (bands at 15 k-points) to 41 s (bands at 95 k-points) on 16 vCPUs (Intel Xeon), summing to 84 s.", "r²SCAN+SOC single point with band energies (58 atoms, 18 k-points, with a search for the band edges over many further k-points): 32 s on 16 vCPUs (Intel Xeon).", "Together these used 73 vCPU-minutes.", "Of these, the runs added for a study of the band edges with spin–orbit coupling (methods run: r²SCAN, r²SCAN+SOC) used 39 vCPU-minutes.", "A calculation may also rest on runs that weren't added for it."]}}